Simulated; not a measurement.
{"formula": "Hf2N", "space_group": "R-3m", "property": "Bader charges", "method": {"name": "r²SCAN, with Bader's analysis of the density", "program": "our DFT code", "known_error": "In our tests on over 100 crystals, our DFT code's and VASP's mean charges of an element differed by 0.01 e in the median, and by about 0.3 e at most, in perchlorates, where our DFT code's match a calculation with all the electrons."}, "notes": ["A Bader charge is not an oxidation state: in a salt it's usually smaller, and in an alloy it also counts how the atoms share the space.", "Our own script averages the atoms' charges, and gives any maximum of the density on a bond between two like atoms of a non-metal or metalloid to those atoms.", "Electrons between the atoms, as in an electride, count as an atom's unless the density has a maximum there.", "The values leave out spin–orbit coupling."], "caution": "The crystal's structure or ground state is in some doubt; see the notes after the results.", "structure": {"cell": {"a": 3.215, "c": 15.573}, "sites": [["Hf", "6c", 0, 0, 0.2532], ["N", "3a", 0, 0, 0]], "relaxed_in": "r²SCAN", "starting_structure": "a calculated one from the Alexandria database"}, "values": {"mean_charges_e": {"Hf": 1.02, "N": -2.04}, "mean_basin_volumes_Å3": {"Hf": 17.3, "N": 11.8}}, "ground_state": {"method": "r²SCAN", "program": "our DFT code", "energy_above_hull_meV_per_atom": 99, "magnetic_order": "antiferromagnetic"}, "notes_on_the_results": {"notes": ["The remaining notes are on the crystal's structure and ground state.", "Another structure of this formula, one from OQMD in space group Pnnm, lies 93 meV per atom below the crystal.", "Only some starts reach its moments, and DFT often gives such a metal moments that the real one lacks, so this one's may not be real."]}, "run_times": {"this_property": ["Our DFT code, r²SCAN single point with Bader charges (6 atoms, 2,646 k-points, spin-polarised): 98 s on 16 vCPUs (Intel Xeon)."]}}